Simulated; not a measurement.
{"formula": "RuB2", "space_group": "P6_3/mmc", "property": "optical response and colour of a metal", "method": {"name": "r²SCAN", "program": "dft", "known_error": "In our tests on 21 metals, its reflectance near 633 nm missed the measured one by 4 percentage points in the median, but by 19 to 28 in copper, TiN and AuAl₂, and in an earlier test by 38 in VN."}, "notes": ["The spectrum is that of independent particles, without local fields or spin–orbit coupling. The free electrons' damping isn't calculated, but taken as 0.1 eV. The transitions between bands are smeared by 0.1 eV, and their lifetimes, which would smooth peaks and dips, are left out.", "A reflectance is a flat surface's at normal incidence, and the colour is that of its mirror reflection in daylight. They and ε are means over polarisations. The film is free-standing and has that mean ε, and the sunlight is AM1.5G. The sphere is far smaller than the wavelength, and a value for a range is a mean over photon energy. The dip is the lowest clear local minimum from 390 to 750 nm, and its place is only rough.", "The lowest plasmon is taken as the first energy at which ε₁ rises through zero with an ε₂ under 2, or under 5 if that zero is sharp."], "values": {"unscreened_plasma_energy_of_free_electrons_eV": 3.76, "least_unscreened_plasma_energy_over_polarisations_eV": 2.27, "polarisation_of_plasmon_and_onset": "along c", "lowest_plasmon_eV": null, "interband_onset_eV": null, "reflectance_percent": {"450 nm": 41, "550 nm": 48, "633 nm": 48, "650 nm": 48}, "permittivity_at_633_nm": {"ε1": 11, "ε2": 21}, "dip_in_reflectance": {"wavelength_nm": 440, "reflectance_percent": 40}, "interband_ε2": {"0.5 eV": 47, "0.75 eV": 26, "1 eV": 19, "1.25 eV": 22, "1.5 eV": 13, "2 eV": 21, "3 eV": 15, "5 eV": 9.6}, "colour_CIELAB": {"L*": 75, "a*": -2, "b*": 5, "C*": 5}, "sunlight_absorbed_by_an_opaque_piece_percent": 51, "daylight_through_a_10_nm_film_percent": 22, "width_of_hyperbolic_range_eV": 0.0, "absorption_of_a_small_sphere_in_water_um2_per_um3": {"400 to 700 nm": 11, "700 to 1350 nm": 5.3}, "mean_interband_ε2_from_800_to_2500_nm": 24}, "structure": {"cell": {"a": 2.913, "c": 7.24}, "sites": [["Ru", "2c", "1/3", "2/3", 0.25], ["B", "4f", "1/3", "2/3", 0.5528]], "relaxed_in": "r²SCAN", "starting_structure": "a calculated one from the Alexandria database"}, "ground_state": {"method": "r²SCAN", "program": "dft", "energy_above_hull_meV_per_atom": 16, "magnetic_order": "none"}, "notes_on_the_results": {"notes": ["The free electrons' plasma energy is 3.76 eV (2.3 across c and 5.7 along c). The plasmon is given for light polarised along c, where the crystal conducts best. That polarisation's ε₁ first rises through zero at 1.02 eV, but with an ε₂ of 26 that is too damped to count as a plasmon. That polarisation has no plasmon up to 24 eV.", "Up to 8 eV, the mean ε₂ of the transitions between bands has local peaks of 21 at 2.0 eV, 19 at 3.9 eV and 12 at 5.4 eV. For light polarised along c, the ε₂ of the transitions between bands is already over 1 at 0.3 eV, the lowest energy that is looked at, so no onset is given.", "At 633 nm, by axis, ε is 11 + 15i across c and 13 + 33i along c. Depending on the polarisation, it reflects 44% across c and 57% along c, a contrast of 14 points by the unrounded values.", "Between 0.5 and 5 eV, a small sphere of it in water absorbs with its most prominent peak at 1.38 eV, where its cross-section for each volume is 8.1 μm² per μm³ and ε is 3.3 + 11i for the polarisation that absorbs most. By 5 eV that cross-section has risen further, to 28. The sphere's plasmon needs ε₁ near −3.5 and a small ε₂.", "From 3.79 eV to 6.47 eV, ε₁ is negative for one polarisation and positive for another, and that is the widest of several such stretches. But to count as hyperbolic it has to be larger in size than ε₂ in both, and no such range is 0.05 eV wide. Within that stretch it comes nearest at 5.00 eV, where ε is 7.2 + 8.7i across c and −9.7 + 12i along c.", "The remaining notes are on the crystal's structure and ground state.", "The crystal lies 16 meV per atom above another structure of this formula, a measured one (COD 1510818) in space group Pmmn."]}, "run_times": {"this_property": ["r²SCAN single point with independent-particle optics (6 atoms, 1,350 k-points, 30 empty bands): 15 min on 4 vCPUs (AMD EPYC)."]}}